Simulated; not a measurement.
{"formula": "KV2(PO4)3", "space_group": "Cc", "property": "effective masses", "method": {"name": "r²SCAN+U without spin–orbit coupling or phonons, as the bare bands' conductivity masses, averaged over each edge's carriers at 300 K", "program": "The DFT code and BoltzTraP2 26.3.1"}, "notes": ["A carrier's mass is the harmonic mean over directions.", "The distance to the next band is the least at one k-point, among the states within 0.1 eV of the edge.", "A density-of-states mass is that of one band with both spins which would hold as many carriers.", "The moments are held in their order, which a real crystal may have lost at 300 K. Another order, even of nearly the same energy, can halve or double a heavy mass.", "These masses can depend strongly on the U, and with the same U two codes differed by a quarter in one of our tests. Real carriers in such a crystal may hop as small polarons, which are left out.", "Coordinates of k are in the reciprocal axes of the conventional cell.", "The remaining notes are on the crystal's structure and ground state.", "r²SCAN+U can choose the wrong magnetic order, or give one to a crystal that really has none.", "A U can give moments to a compound with one d electron that really has none, as it does the metal SrVO₃, and VO₂, whose ions really pair.", "With a U, an order of the d orbitals can distort a crystal far more than it really does."], "caution": "Some of these results are doubtful; see the notes after them.", "structure": {"cell": {"a": 14.48, "b": 8.319, "c": 8.978, "beta": 121.75}, "sites": [["K", "4a", 0, 0.2352, 0], ["V", "4a", 0.1452, 0.2483, 0.4491], ["V", "4a", 0.3446, 0.2538, 0.0522], ["P", "4a", 0.1045, 0.39, 0.7515], ["P", "4a", 0.2469, 0.0307, 0.2523], ["P", "4a", 0.3853, 0.3879, 0.7468], ["O", "4a", 0.108, 0.4305, 0.287], ["O", "4a", 0.1192, 0.3732, 0.5923], ["O", "4a", 0.1637, 0.0617, 0.5891], ["O", "4a", 0.1796, 0.1339, 0.3033], ["O", "4a", 0.192, 0.3002, 0.9145], ["O", "4a", 0.2986, 0.2944, 0.5892], ["O", "4a", 0.3198, 0.1337, 0.2167], ["O", "4a", 0.3225, 0.0775, 0.9098], ["O", "4a", 0.3718, 0.3892, 0.9038], ["O", "4a", 0.3784, 0.4323, 0.1949], ["O", "4a", 0.4948, 0.3192, 0.7934], ["O", "4a", 0.4961, 0.1836, 0.2028]], "relaxed_in": "r²SCAN+U (U = 1 eV on V)", "starting_structure": "a guess, made by putting other elements into another crystal's structure, and relaxing or resizing it with learned potentials"}, "values": {"electron_mass_mₑ": 11, "electron_masses_by_direction_mₑ": {"along c": 6.4, "along b": 16, "normal to the bc plane": 23}, "electron_density_of_states_mass_mₑ": 5.1, "effective_density_of_conduction_states_at_300_K_per_cm3": 2.9e+20, "conduction_bottom_at": "zone-boundary point k = (1, 0, 0)", "distance_to_the_next_conduction_band_of_its_spin_eV": 0.0, "distance_to_the_conduction_bottom_of_the_other_spin_eV": 0.86, "hole_mass_mₑ": 16, "hole_masses_by_direction_mₑ": {"at 2° from a": 8.2, "at 2° from the normal to the ab plane": 27, "along b": 34}, "hole_density_of_states_mass_mₑ": 8.9, "effective_density_of_valence_states_at_300_K_per_cm3": 6.7e+20, "valence_top_at": "near k = (0.77, 0, −0.47)", "distance_to_the_next_valence_band_of_its_spin_eV": 0.0, "distance_to_the_valence_top_of_the_other_spin_eV": 0.85}, "ground_state": {"method": "r²SCAN+U", "program": "dft", "energy_above_hull_meV_per_atom": 0, "magnetic_order": "ferromagnetic"}, "notes_on_the_results": {"notes": ["The gap of these bands, 1.07 eV, is well under HSE06's, 2.69, but HSE06 can overstate the gaps of such compounds, so either may be the nearer.", "The remaining notes are on the crystal's structure and ground state.", "The crystal's relaxation began in space group R-3c with 36 atoms in the primitive cell, and didn't keep that symmetry."], "on_the_method": {"known_error": "We have no test on magnets or on bands as narrow as its electrons' and holes', whose masses depend strongly on the functional and the U, and whose real carriers often hop as small polarons."}}, "run_times": {"this_property": ["r²SCAN+U single point with band energies, 6 runs (36 atoms, 128 k-points, spin-polarised): from 2.2 min (bands at 1 k-point) to 7.2 min (bands at 262 k-points) on 16 vCPUs (Intel Xeon), summing to 27 min.", "BoltzTraP2, band interpolation and Boltzmann transport (36 atoms, 12 bands, 322 irreducible k-points): 6 s on 4 vCPUs (AMD EPYC).", "Together these used 7.1 vCPU-hours."]}}